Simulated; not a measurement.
{"formula": "PaUO4", "space_group": "I4_1/amd", "property": "a calculation that gave no result", "of": {"calculation": "a fit to the energies of spin orders", "settings": {"transition": "Curie"}}, "method": {"name": "a fit to the energies of spin orders, for the crystal as relaxed in r²SCAN+U (U = 1 eV on uranium)", "program": "The DFT code for the ground state"}, "notes": ["The remaining notes are on the crystal's structure and ground state.", "Few compounds of Pa have been made, so a missing competing phase is likelier than usual.", "A partly filled 5f shell has several states in r²SCAN, and a calculation can end in one that is up to 0.1 eV per atom above the lowest, with another gap and another ranking of the magnetic orders.", "The ground state's moments on protactinium and uranium are the spins alone, without the orbital moments that spin–orbit coupling brings. The real moments on protactinium and uranium, and their order, may be quite different, or they may vanish.", "r²SCAN puts the filled 5f levels of protactinium too high and the empty ones too low, so the real gap may be much wider than r²SCAN's, as it was by 1.5 to 2 eV in our tests of three dioxides.", "With spin–orbit coupling a gap in r²SCAN+U is usually too narrow, so it needn't be nearer the real one than the gap without.", "r²SCAN+U can choose the wrong magnetic order, or give one to a crystal that really has none."], "caution": "The crystal's structure or ground state is in some doubt; see the notes after the results.", "structure": {"origin_choice": 2, "cell": {"a": 5.485, "c": 10.937}, "sites": [["Pa", "4a", 0, 0.75, 0.125], ["U", "4b", 0, 0.25, 0.375], ["O", "16f", 0.2368, 0, 0]], "relaxed_in": "r²SCAN+U (U = 1 eV on uranium)", "starting_structure": "a calculated one from the Alexandria database"}, "ground_state": {"method": "r²SCAN+U", "program": "dft", "energy_above_hull_meV_per_atom": 0, "magnetic_order": "ferromagnetic"}, "notes_on_the_results": {"notes": ["The calculation in r²SCAN+U (U = 1 eV on uranium) gave no ordering temperature. The couplings were to be fitted to the energies of collinear orders. 13 runs were made, in cells of up to 24 atoms, of which 9 are left out, for moments that changed their sizes or directions. The k-meshes have 60 to 147 points. The order's distortion, which is averaged out of the structure, is left out of these runs too. It lowers the calculated order, so the model can understate that order's stability and its ordering temperature. That leaves too few to fix the couplings, so there are no values. Spins that turn over or change size with their order don't follow a Heisenberg model.", "The remaining notes are on the crystal's structure and ground state.", "An order of the f orbitals shifts atoms by up to 0.03 Å, which is averaged out in the structure that is given."]}, "run_times": {"this_calculation": ["r²SCAN+U single point, 6 runs (spin-polarised): from 2.6 min to 12 min (both of those: 12 atoms, 147 k-points) on 4 vCPUs (Intel Xeon), summing to 45 min.", "r²SCAN+U single point, 7 runs (24 atoms, spin-polarised): from 1.8 min to 19 min (both of those: 60 k-points) on 16 vCPUs, summing to 73 min.", "r²SCAN+U single point, with its SCF unconverged (24 atoms, 60 k-points, spin-polarised): 14 min on 16 vCPUs (Intel Xeon).", "Together these used 26 vCPU-hours."]}}